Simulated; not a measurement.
{"material": "amorphous Sc₀.₉Al₀.₁O₁.₅ on monolayer WSe₂", "family": "amorphous insulators on monolayer channels", "design": {"channel": "WSe2", "host": "Sc", "guest": "Al", "share": 0.1, "nitrogen": 0}, "what": "one periodic stack of amorphous Sc₀.₉Al₀.₁O₁.₅ and monolayer WSe₂, with two interfaces", "formula": "Al5Sc45W12H8O79Se24", "method": "A stack is periodic, with one perfect trigonal prismatic sheet of 12 formula units between the two faces of a film of the insulator. The film was melted and quenched alone by the learned potential PET-MAD, with every mass set to 25 u, and four hydrogens on each face, which extra anions balance (two H₂O in an oxide). Restraints kept it within 21 Å, the anions apart, and each hydrogen on an anion near its face. That potential, with D3's dispersion, laid the sheet on the film and set the stack's height. Then r²SCAN+rVV10 relaxed its atoms for up to about eight steps at Γ, and r²SCAN at one other k-point lined up the sheet and the film's middle by the potentials at their atoms. The insulator's edges are medians over 6 cells of the glass alone, which PET-MAD quenched and r²SCAN relaxed. They are from PBE0 with 1/ε∞ of exact exchange, in one snapshot of PET-MAD's zero-point and 300 K vibrations. The sheet is cut from the 2H crystal, as r²SCAN+rVV10 relaxes that. Its edges are the free sheet's in HSE06, each moved as spin–orbit coupling moves r²SCAN's. The code is our DFT code, but for the crystal, the spin–orbit shifts and the glass's ε∞, which are VASP's.", "check_against_measurements": {"summary": "This method failed its check, against 20 barriers for holes by photoemission on MoS₂ and WS₂ of one or more layers. A change of insulator was 1.31 eV off (root mean square), where 0.5 was allowed and predicting no change gives 1.28. The values were 1.0 eV off, and the worst, one each of TiO₂ and ZnO, 2.5 eV. Three changes of channel on silica were 0.95 eV off, against 0.57. Six conduction edges by internal photoemission were from 0.4 eV too low to 1.4 eV too high. These figures are from before hydrogen was tethered to the anions in the melt. The channel's gap, which the barrier for electrons subtracts, is unchecked, as are the density, the permittivity and the bonds.", "properties": {}}, "caveats": ["The barriers rest on the dipoles of the film's faces, which the potential and the assumed amount of hydrogen set, and the standard errors leave that out. The potential feels no long-range field, and nothing keeps a film unpolarised. So a stack's barriers are for the film's middle, between faces whose own can differ by 2 eV. An insulator that is grown on a sheet may meet it quite differently, and its screening of the sheet's gap isn't included.", "A stack has a gap if r²SCAN gives it over 0.3 eV at its one k-point. The others are averaged in, and the mean is unsound if they are the majority.", "By our own rule, a cell is partly crystallised if its cations' strongest Bragg peak is over half a perfect crystal's. Glassy ones have 0.15 to 0.4 of it, and some lie between.", "The hybrid's gaps of these glasses can miss those of real films by about 2 eV either way. Silica's is 9.9 eV against a measured 8.9 (Afanas'ev and Stesmans, 2000).", "The quick quench leaves defects in some films, such as molecules of water, or silicon with under four anions."], "this_stack": {"electron_barrier_ev": 1.949, "hole_barrier_ev": 2.247, "r2scan_gap_at_one_k_point_ev": 2.285}, "mean_of_all_stacks": {"electron_barrier_ev": 2.127, "hole_barrier_ev": 2.07, "percent_with_a_gap": 100.0}, "partly_crystallised": false, "strongest_bragg_peak_of_the_cations": 0.28, "closest_pair_across_without_hydrogen": {"atoms": "Se–O", "angstrom": 2.95}, "hydrogens_on_no_anion": 0, "oxygens_with_two_or_more_hydrogens": 0, "quench_ps": 14.4, "structure_from_learned_potential": {"lattice_angstrom": [[11.424, 0.0, 0.0], [-5.712, 9.894, 0.0], [0.0, 0.0, 23.559]], "sites_fractional": [["W", 0.1673, 0.6498, 0.0713], ["Se", 0.8347, 0.3168, 0.0025], ["Se", 0.8342, 0.317, 0.1424], ["W", 0.3354, 0.9852, 0.0709], ["Se", 0.0015, 0.6512, 0.0011], ["Se", 0.0017, 0.6506, 0.1423], ["W", 0.1711, 0.1512, 0.072], ["Se", 0.8355, 0.8176, 0.0007], ["Se", 0.8342, 0.8157, 0.142], ["W", 0.3349, 0.4837, 0.0709], ["Se", 0.0033, 0.1496, 0.0035], ["Se", 0.0019, 0.1499, 0.142], ["W", 0.5017, 0.8172, 0.0707], ["Se", 0.1668, 0.4828, 0.0008], ["Se", 0.1692, 0.4845, 0.1424], ["W", 0.5021, 0.3172, 0.071], ["Se", 0.1683, 0.9843, 0.0008], ["Se", 0.1691, 0.9841, 0.1421], ["W", 0.6685, 0.6501, 0.0709], ["Se", 0.3355, 0.3172, 0.0002], ["Se", 0.3369, 0.3188, 0.1418], ["W", 0.8341, 0.9821, 0.0722], ["Se", 0.5015, 0.6502, 0.0002], ["Se", 0.5019, 0.6505, 0.1411], ["W", 0.6669, 0.1498, 0.0717], ["Se", 0.3343, 0.8168, 0.0005], ["Se", 0.334, 0.8175, 0.1405], ["W", 0.8349, 0.4846, 0.0719], ["Se", 0.5021, 0.1508, 0.0001], ["Se", 0.5013, 0.1508, 0.1421], ["W", 0.0017, 0.8173, 0.0717], ["Se", 0.6688, 0.4837, 0.0003], ["Se", 0.6679, 0.4841, 0.142], ["W", 0.0024, 0.3181, 0.0725], ["Se", 0.6694, 0.9844, 0.0007], ["Se", 0.6678, 0.9833, 0.1418], ["O", 0.5756, 0.0814, 0.5339], ["Al", 0.339, 0.4271, 0.6836], ["Sc", 0.0063, 0.0675, 0.2974], ["Sc", 0.8461, 0.9044, 0.5362], ["O", 0.592, 0.9331, 0.6194], ["O", 0.3852, 0.4275, 0.5201], ["O", 0.8377, 0.9285, 0.35], ["Al", 0.0218, 0.9596, 0.644], ["O", 0.2367, 0.3397, 0.4097], ["O", 0.6956, 0.1728, 0.825], ["O", 0.8534, 0.9899, 0.2456], ["Sc", 0.6374, 0.6978, 0.6368], ["Sc", 0.8253, 0.5267, 0.5374], ["O", 0.3636, 0.0667, 0.3847], ["Sc", 0.3207, 0.5411, 0.577], ["O", 0.9817, 0.9566, 0.4722], ["O", 0.1175, 0.6092, 0.8134], ["Sc", 0.1241, 0.6893, 0.6004], ["O", 0.0687, 0.5271, 0.4194], ["O", 0.7989, 0.1118, 0.7335], ["O", 0.3748, 0.5452, 0.3254], ["Sc", 0.2129, 0.725, 0.4519], ["O", 0.7536, 0.6105, 0.8028], ["Al", 0.807, 0.7602, 0.3554], ["Sc", 0.3335, 0.5667, 0.7993], ["O", 0.1408, 0.0886, 0.3764], ["O", 0.9002, 0.5434, 0.6168], ["Sc", 0.0624, 0.2242, 0.5877], ["O", 0.0697, 0.8139, 0.808], ["O", 0.5469, 0.8288, 0.3627], ["O", 0.103, 0.4641, 0.583], ["O", 0.6901, 0.0783, 0.3072], ["Sc", 0.4373, 0.8049, 0.676], ["Al", 0.3342, 0.4738, 0.4569], ["Sc", 0.1713, 0.9239, 0.3669], ["O", 0.1752, 0.258, 0.2696], ["O", 0.0966, 0.9451, 0.2858], ["O", 0.7015, 0.5848, 0.6775], ["O", 0.5897, 0.2708, 0.7448], ["O", 0.713, 0.2733, 0.6526], ["Sc", 0.5686, 0.4353, 0.7857], ["Sc", 0.35, 0.2346, 0.3907], ["Sc", 0.3591, 0.715, 0.3247], ["O", 0.4275, 0.9839, 0.6798], ["O", 0.828, 0.401, 0.3517], ["O", 0.4274, 0.5946, 0.655], ["Sc", 0.0346, 0.1516, 0.4275], ["O", 0.662, 0.1944, 0.4253], ["O", 0.9739, 0.355, 0.6855], ["Sc", 0.0341, 0.236, 0.7312], ["O", 0.0514, 0.0465, 0.5724], ["Sc", 0.7798, 0.0069, 0.661], ["O", 0.9018, 0.4854, 0.8837], ["O", 0.0468, 0.6392, 0.5164], ["Sc", 0.4958, 0.1476, 0.817], ["O", 0.4079, 0.9375, 0.8483], ["Sc", 0.6657, 0.3727, 0.4033], ["O", 0.0152, 0.0959, 0.7888], ["O", 0.8492, 0.3597, 0.5237], ["O", 0.2238, 0.7663, 0.3637], ["Sc", 0.6157, 0.593, 0.4964], ["O", 0.3067, 0.0364, 0.7768], ["O", 0.133, 0.8522, 0.4512], ["Sc", 0.4613, 0.0738, 0.4603], ["O", 0.4963, 0.5681, 0.4265], ["O", 0.6634, 0.6738, 0.3142], ["Sc", 0.7682, 0.1543, 0.5037], ["O", 0.1118, 0.6844, 0.6869], ["O", 0.3239, 0.0881, 0.5173], ["Sc", 0.4357, 0.2856, 0.5407], ["O", 0.2237, 0.4263, 0.7357], ["O", 0.7624, 0.5302, 0.4551], ["Sc", 0.5612, 0.0985, 0.6187], ["O", 0.2357, 0.4765, 0.866], ["Sc", 0.6993, 0.9007, 0.4166], ["O", 0.3296, 0.7359, 0.5954], ["Sc", 0.1782, 0.3938, 0.327], ["O", 0.1776, 0.0549, 0.6859], ["Sc", 0.8129, 0.2186, 0.3645], ["O", 0.4389, 0.3575, 0.7057], ["Sc", 0.3676, 0.1269, 0.6978], ["O", 0.9893, 0.1088, 0.6648], ["O", 0.2693, 0.5702, 0.4885], ["O", 0.5182, 0.3903, 0.3533], ["O", 0.0824, 0.8458, 0.6015], ["O", 0.8887, 0.5087, 0.7446], ["O", 0.9162, 0.2136, 0.888], ["O", 0.5063, 0.3069, 0.847], ["O", 0.8327, 0.1072, 0.429], ["O", 0.4781, 0.8143, 0.2569], ["O", 0.7484, 0.7498, 0.4282], ["O", 0.4908, 0.2848, 0.457], ["O", 0.8488, 0.1581, 0.5875], ["O", 0.4624, 0.2111, 0.6191], ["Al", 0.5204, 0.5485, 0.3516], ["Sc", 0.8961, 0.3567, 0.6121], ["Sc", 0.6921, 0.7451, 0.7754], ["O", 0.1449, 0.5407, 0.3027], ["Sc", 0.9118, 0.6578, 0.6872], ["Sc", 0.0185, 0.5736, 0.349], ["Sc", 0.9299, 0.6192, 0.8196], ["O", 0.6396, 0.8149, 0.7025], ["O", 0.3998, 0.8687, 0.4739], ["O", 0.97, 0.3342, 0.7899], ["Sc", 0.0839, 0.5262, 0.7333], ["O", 0.9958, 0.226, 0.3473], ["Sc", 0.1372, 0.9567, 0.5269], ["O", 0.6964, 0.9332, 0.503], ["Sc", 0.2527, 0.8239, 0.7924], ["Sc", 0.8338, 0.0791, 0.8183], ["O", 0.6238, 0.4497, 0.5649], ["Sc", 0.6139, 0.3864, 0.6544], ["Sc", 0.0916, 0.9776, 0.7645], ["O", 0.248, 0.3499, 0.6206], ["O", 0.5503, 0.6887, 0.5531], ["O", 0.7318, 0.8878, 0.8277], ["Sc", 0.0468, 0.4209, 0.8637], ["Sc", 0.7876, 0.2863, 0.7416], ["O", 0.5087, 0.5785, 0.7886], ["Sc", 0.5075, 0.8538, 0.54], ["O", 0.042, 0.2606, 0.4998], ["O", 0.8185, 0.7129, 0.5305], ["O", 0.9427, 0.7286, 0.3651], ["Sc", 0.6835, 0.8918, 0.2862], ["Sc", 0.0528, 0.4477, 0.498], ["O", 0.8222, 0.8717, 0.6197], ["O", 0.9479, 0.8452, 0.7084], ["O", 0.3437, 0.7282, 0.7527], ["Sc", 0.9221, 0.7436, 0.4533], ["H", 0.0753, 0.8893, 0.2525], ["H", 0.4441, 0.8095, 0.2189], ["H", 0.2387, 0.2746, 0.2395], ["H", 0.5971, 0.0538, 0.3135], ["H", 0.7434, 0.2257, 0.8581], ["H", 0.9276, 0.1775, 0.9233], ["H", 0.467, 0.9076, 0.8633], ["H", 0.8245, 0.4465, 0.9085]]}, "structure_after_r2scan": {"lattice_angstrom": [[11.424, 0.0, 0.0], [-5.712, 9.894, 0.0], [0.0, 0.0, 23.559]], "sites_fractional": [["W", 0.1577, 0.6271, 0.0702], ["Se", 0.8244, 0.2946, 0.0005], ["Se", 0.8246, 0.2944, 0.142], ["W", 0.3257, 0.9622, 0.0695], ["Se", 0.992, 0.6299, 0.0004], ["Se", 0.9922, 0.6286, 0.1417], ["W", 0.1612, 0.1289, 0.0705], ["Se", 0.8259, 0.7952, 0.9992], ["Se", 0.8243, 0.7939, 0.1418], ["W", 0.3247, 0.4616, 0.0693], ["Se", 0.9933, 0.1269, 0.0019], ["Se", 0.9931, 0.1281, 0.1412], ["W", 0.4924, 0.7948, 0.0695], ["Se", 0.1559, 0.4602, 0.9991], ["Se", 0.1593, 0.4616, 0.1415], ["W", 0.493, 0.2953, 0.0696], ["Se", 0.1585, 0.9615, 0.9991], ["Se", 0.1603, 0.9622, 0.1411], ["W", 0.659, 0.628, 0.0698], ["Se", 0.326, 0.2951, 0.9985], ["Se", 0.3275, 0.2968, 0.1404], ["W", 0.8248, 0.9601, 0.0709], ["Se", 0.4922, 0.628, 0.9984], ["Se", 0.4917, 0.6276, 0.1404], ["W", 0.6581, 0.1276, 0.0705], ["Se", 0.3246, 0.7939, 0.9988], ["Se", 0.3242, 0.7949, 0.1396], ["W", 0.825, 0.4618, 0.0709], ["Se", 0.4929, 0.1284, 0.9986], ["Se", 0.4915, 0.1282, 0.141], ["W", 0.992, 0.7958, 0.0708], ["Se", 0.6597, 0.4617, 0.9988], ["Se", 0.6581, 0.4617, 0.1413], ["W", 0.9918, 0.2951, 0.071], ["Se", 0.6597, 0.9621, 0.9991], ["Se", 0.6588, 0.9611, 0.1409], ["O", 0.5779, 0.0899, 0.5345], ["Al", 0.3431, 0.4346, 0.684], ["Sc", 0.0084, 0.0723, 0.2982], ["Sc", 0.8467, 0.911, 0.5364], ["O", 0.5949, 0.9404, 0.6192], ["O", 0.386, 0.4344, 0.5205], ["O", 0.8411, 0.9359, 0.3514], ["Al", 0.0221, 0.9652, 0.6444], ["O", 0.2378, 0.3468, 0.4103], ["O", 0.7013, 0.1815, 0.8257], ["O", 0.8546, 0.9866, 0.2463], ["Sc", 0.6403, 0.7031, 0.6362], ["Sc", 0.8289, 0.5361, 0.5388], ["O", 0.3663, 0.0756, 0.3859], ["Sc", 0.3212, 0.5468, 0.5774], ["O", 0.9815, 0.9637, 0.4724], ["O", 0.1205, 0.6135, 0.8138], ["Sc", 0.1263, 0.6964, 0.6017], ["O", 0.0707, 0.5351, 0.42], ["O", 0.8004, 0.1184, 0.7335], ["O", 0.3756, 0.5508, 0.3263], ["Sc", 0.2141, 0.7321, 0.4525], ["O", 0.7583, 0.6151, 0.8015], ["Al", 0.8087, 0.7667, 0.3558], ["Sc", 0.3389, 0.5746, 0.7999], ["O", 0.1433, 0.0955, 0.3776], ["O", 0.9052, 0.5517, 0.618], ["Sc", 0.0637, 0.2307, 0.5883], ["O", 0.0698, 0.8151, 0.8062], ["O", 0.5458, 0.8319, 0.3642], ["O", 0.1059, 0.4707, 0.5833], ["O", 0.6919, 0.0786, 0.3088], ["Sc", 0.4419, 0.8103, 0.6763], ["Al", 0.3353, 0.4809, 0.4572], ["Sc", 0.1746, 0.932, 0.3677], ["O", 0.1778, 0.2616, 0.2708], ["O", 0.101, 0.9524, 0.2867], ["O", 0.7047, 0.5917, 0.6783], ["O", 0.5908, 0.2753, 0.7446], ["O", 0.7161, 0.2811, 0.6531], ["Sc", 0.5714, 0.4409, 0.7858], ["Sc", 0.3527, 0.2434, 0.3918], ["Sc", 0.3603, 0.7204, 0.3253], ["O", 0.4298, 0.9897, 0.68], ["O", 0.8311, 0.4084, 0.3529], ["O", 0.4312, 0.6008, 0.6548], ["Sc", 0.0356, 0.1579, 0.428], ["O", 0.6639, 0.2009, 0.4259], ["O", 0.9786, 0.3611, 0.685], ["Sc", 0.0395, 0.2433, 0.7313], ["O", 0.052, 0.0525, 0.5724], ["Sc", 0.782, 0.0131, 0.6615], ["O", 0.8983, 0.4788, 0.8822], ["O", 0.0495, 0.6463, 0.5175], ["Sc", 0.4987, 0.1515, 0.8167], ["O", 0.4106, 0.9414, 0.8471], ["Sc", 0.6685, 0.3798, 0.404], ["O", 0.0168, 0.1016, 0.7884], ["O", 0.8519, 0.368, 0.5244], ["O", 0.2252, 0.7731, 0.3647], ["Sc", 0.6173, 0.5976, 0.4961], ["O", 0.3077, 0.0413, 0.7767], ["O", 0.1331, 0.8589, 0.4519], ["Sc", 0.4635, 0.082, 0.4614], ["O", 0.4972, 0.573, 0.4269], ["O", 0.6648, 0.6823, 0.3146], ["Sc", 0.77, 0.1619, 0.5039], ["O", 0.115, 0.692, 0.6884], ["O", 0.3243, 0.0968, 0.5173], ["Sc", 0.4373, 0.2934, 0.5416], ["O", 0.2282, 0.4337, 0.7361], ["O", 0.7635, 0.5368, 0.4563], ["Sc", 0.5639, 0.1057, 0.6193], ["O", 0.2392, 0.4802, 0.8657], ["Sc", 0.7017, 0.908, 0.4166], ["O", 0.3323, 0.7414, 0.5966], ["Sc", 0.1789, 0.3994, 0.3269], ["O", 0.1776, 0.0605, 0.6864], ["Sc", 0.8143, 0.225, 0.3643], ["O", 0.4424, 0.3642, 0.7059], ["Sc", 0.3681, 0.1315, 0.6979], ["O", 0.9908, 0.1152, 0.6647], ["O", 0.2719, 0.5784, 0.4891], ["O", 0.521, 0.3983, 0.354], ["O", 0.0833, 0.8524, 0.6024], ["O", 0.8923, 0.5128, 0.7451], ["O", 0.9296, 0.2165, 0.888], ["O", 0.5103, 0.3107, 0.8468], ["O", 0.8351, 0.1153, 0.4293], ["O", 0.4814, 0.8155, 0.2572], ["O", 0.7488, 0.7552, 0.4285], ["O", 0.4944, 0.2938, 0.4583], ["O", 0.8503, 0.1649, 0.5879], ["O", 0.465, 0.2171, 0.6194], ["Al", 0.5222, 0.556, 0.3521], ["Sc", 0.8987, 0.3637, 0.6125], ["Sc", 0.698, 0.7506, 0.7738], ["O", 0.1463, 0.547, 0.3035], ["Sc", 0.9146, 0.6642, 0.6893], ["Sc", 0.0202, 0.5814, 0.349], ["Sc", 0.9317, 0.6209, 0.8206], ["O", 0.6419, 0.8211, 0.7018], ["O", 0.3998, 0.877, 0.4757], ["O", 0.9741, 0.3401, 0.7891], ["Sc", 0.088, 0.5316, 0.7338], ["O", 0.9968, 0.2314, 0.3472], ["Sc", 0.138, 0.9634, 0.5275], ["O", 0.6979, 0.9412, 0.5029], ["Sc", 0.254, 0.8282, 0.7913], ["Sc", 0.8353, 0.0849, 0.8181], ["O", 0.6261, 0.458, 0.5662], ["Sc", 0.6154, 0.3923, 0.6553], ["Sc", 0.0929, 0.9826, 0.7651], ["O", 0.2507, 0.3563, 0.6215], ["O", 0.5552, 0.6969, 0.553], ["O", 0.7342, 0.8929, 0.826], ["Sc", 0.0505, 0.423, 0.8635], ["Sc", 0.7906, 0.2929, 0.7414], ["O", 0.5129, 0.585, 0.7872], ["Sc", 0.5094, 0.8601, 0.5406], ["O", 0.044, 0.2677, 0.5004], ["O", 0.822, 0.7207, 0.5307], ["O", 0.944, 0.7351, 0.3656], ["Sc", 0.6846, 0.8924, 0.2865], ["Sc", 0.0545, 0.4552, 0.4984], ["O", 0.8251, 0.8781, 0.6199], ["O", 0.9472, 0.8516, 0.7089], ["O", 0.3448, 0.7325, 0.7521], ["Sc", 0.9236, 0.7505, 0.4536], ["H", 0.0776, 0.8938, 0.2543], ["H", 0.448, 0.8081, 0.2191], ["H", 0.2427, 0.2757, 0.2416], ["H", 0.5981, 0.0507, 0.3158], ["H", 0.7468, 0.2418, 0.8572], ["H", 0.965, 0.1808, 0.916], ["H", 0.4684, 0.9117, 0.8636], ["H", 0.824, 0.4419, 0.9086]]}, "definitions": "The barrier for holes is the channel's valence edge less the insulator's, and that for electrons is the insulator's conduction edge less the channel's. By our own rule, the glass's valence edge passes over one filled level for every 20 anions, which in oxides usually puts it 0.2 to 0.7 eV under the highest, and with nitrogen can put it further. Its conduction edge passes over up to as many empty levels that are spread over fewer than ten atoms.", "run_times": ["r²SCAN and HSE06 on the channel in our DFT code, 2 runs (3 to 12 atoms): 24 to 45 s each on 16 vCPUs (AMD EPYC, Intel Xeon).", "melt, quench and vibrations of the glass with PET-MAD, 6 runs (105 atoms): 1,690 to 1,758 s each on 4 vCPUs (AMD EPYC).", "r²SCAN relaxation of the glass in our DFT code, 6 runs (105 atoms): 90 to 302 s each on 16 vCPUs (AMD EPYC, Intel Xeon).", "levels of the glass in our DFT code, once with HSE06 and twice with dielectric-dependent PBE0, 6 runs (105 atoms): 228 to 776 s each on 16 vCPUs (AMD EPYC, Intel Xeon).", "melt and quench of the film with PET-MAD, 16 runs (137 atoms): 1,445 to 3,512 s each on 4 vCPUs (AMD EPYC).", "relaxation of the sheet on the film with PET-MAD and D3, 16 runs (173 atoms): 386 to 1,202 s each on 4 vCPUs (AMD EPYC).", "r²SCAN+rVV10 relaxation of the stack in our DFT code, 16 runs (173 atoms): 85 to 208 s each on 16 vCPUs (AMD EPYC, Intel Xeon)."]}